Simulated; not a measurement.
{"formula": "WO3", "space_group": "P2_1/c", "property": "point defect", "of": {"defect": "interstitial Al"}, "method": {"name": "DD-RSH-CAM supercell at one k-point, with the atoms relaxed from where r²SCAN left them after a search in PBEsol, and corrected for its size, with r²SCAN's changes of energy in a larger supercell of 160 atoms", "program": "VASP 6.6.1, with our DFT code for the band gap and the permittivities, and pydefect 0.10.1 for the correction", "known_error": "This sort of defect wasn't checked systematically, but donors' levels deeper than 0.1 eV were 0.4 eV from measured ones on average, and anion vacancies' 0.2 eV; those tests had no larger supercell and no relaxation in the hybrid. This method failed a later check on impurities of many sorts, though it would have passed without the cases in Ge. It missed 6 of 24 measured levels, and we allowed at most a fifth. With each missed one put at a band edge, it was off by 19% of the gap on average, and a guess of mid-gap by 28%. That leaves out 82 more, which it hadn't settled or hadn't been run for. Of the 17 in hosts other than Ge it missed 3, and was off by 14%, against that guess's 25%."}, "notes": ["Charges from +3 to +1 were calculated, in a supercell of 64 atoms whose images lie 10.4 Å apart. There, at one mean-value k-point, away from Γ, VASP relaxed 14 defect structures with PBEsol, and then, with r²SCAN, the best at each charge that the defect held. A relaxation stops, often at its first step in the second functional, once it is predicted to gain under 4 meV more in the first or 8 meV in the second, and that gain is counted. One that runs out of steps may have up to 50 meV left. The size correction (after Kumagai and Oba) uses a static permittivity of 10 to 60 by axis.", "Each charge's spin was chosen at a k-point that splits degenerate levels, and in PBEsol unless another came close there, so a higher one may be the true one. Only its likeliest places were calculated, so a lower one may have been missed. Only the nearest neighbours are listed, so longer bonds may be left out.", "The remaining notes are on the crystal's structure and ground state.", "The gap in r²SCAN is typically 20 to 30% too narrow, by our tests."], "caution": "Some of these results are doubtful; see the notes after them.", "values": {"host_band_gap_eV": 3.97, "stable_charges": null, "transition_levels": [{"charges": "+3/+2", "above_valence_band_eV": null, "below_conduction_band_eV": null}, {"charges": "+2/+1", "above_valence_band_eV": null, "below_conduction_band_eV": null}, {"charges": "+1/0", "above_valence_band_eV": null, "below_conduction_band_eV": null}]}, "structure": {"cell": {"a": 5.285, "b": 5.193, "c": 7.742, "beta": 91.37}, "sites": [["W", "4e", 0.2458, 0.2351, 0.2139], ["O", "4e", 0.0395, 0.5372, 0.2827], ["O", "4e", 0.2482, 0.1849, 0.4941], ["O", "4e", 0.4687, 0.5315, 0.7173]], "relaxed_in": "r²SCAN", "starting_structure": "a calculated one from the Materials Project"}, "ground_state": {"method": "r²SCAN", "program": "our DFT code", "energy_above_hull_meV_per_atom": 0, "magnetic_order": "none"}, "notes_on_the_results": {"notes": ["VASP then relaxed the perfect cell and two of the defect's structures in DD-RSH-CAM, on the same lattice. The perfect cell's atoms moved by up to 0.14 Å, which gained 0.66 eV, and the defect's structures were given the same moves beforehand. The valence-band top is the perfect cell's highest level, moved by r²SCAN's step from its k-point to the true top. The gap of 3.97 eV is DD-RSH-CAM's by our DFT code on r²SCAN's structure, plus the 0.03 eV by which relaxing widened it at the cell's k-point. These values leave out spin–orbit coupling, which narrows the ground state's gap by 0.02 eV. DD-RSH-CAM's share of exact exchange falls from 100% at short range to 19% at long range, which is the inverse of the crystal's electronic permittivity, and is half way between at 0.4 Å. Where a band edge is made of d levels whose shell isn't full, DD-RSH-CAM's gap can be far too wide: by 1 to 3 eV in the monoxides from MnO to NiO (Liu et al., 2020, J. Phys.: Condens. Matter 32, 015502). In our tests it is 0.7 eV too wide in TiO₂, whose shell is empty, and in LiCoO₂, whose cobalt has no moment, it is 6.5 eV where HSE06 gives 4.2.", "A carrier that is widely spread in r²SCAN isn't shown to be localised in the hybrid. In so small a cell its exchange with itself and the size correction then make its level too deep, so that isn't settled.", "With r²SCAN, VASP also relaxed the states that are stable or nearly so in a larger supercell, of 160 atoms whose images lie 13.9 Å apart, and corrected them likewise. That changed their energies by +0.21 eV at +3. DD-RSH-CAM wasn't run in that cell, and its energies at those charges are given the same changes.", "As the Fermi level rises through the gap, the defect's charge seems to go from +3 to +2, then +1, then 0. (+3/+2) isn't settled, and came out 3.09 eV above the valence-band top and 0.87 eV below the conduction-band bottom. (+2/+1) isn't settled: at a charge of +1, a further electron may well be held like the one before it, but this method can't show by how much. (+1/0) isn't settled: at a charge of +1, a further electron may well be held like the one before it, but this method can't show by how much. It isn't known whether the defect can turn negative.", "Counting from the valence-band top, the study from r²SCAN's energies, in HSE06's gap of 3.1 eV, has (+3/+2) shallow, about 0.14 eV from the conduction-band bottom by a hydrogen-like model; (+2/+1) shallow, about 0.064 eV from the conduction-band bottom by a hydrogen-like model; (+1/0) shallow, about 0.016 eV from the conduction-band bottom by a hydrogen-like model.", "At a charge of +3, it has 6 O at 1.92 to 2.07 Å. At a charge of +2, with one unpaired electron and 71% of the atoms' spin on six W, it has 6 O at 1.92 to 2.08 Å.", "The defect's own relaxation in DD-RSH-CAM gained 0.32 eV at +3 and 0.33 eV at +2.", "The following capture's numbers are only for information, and aren't settled, since its level isn't. At a charge of +2 the defect can capture a hole from the valence-band top, which frees 3.09 eV. The atoms then move, by 3.5 amu^½ Å in mass-weighted distance, and give 0.54 eV to phonons, so the emission peaks at 2.55 eV. Of that relaxation, 0.21 eV is the correction for the cell's size, mostly for the ions' polarisation beyond it. The motion and its forces are only those within the cell. By the forces that set off that motion, the phonons' mean energy is 52 meV, and so the Huang–Rhys factor is 10. That makes the band 0.40 eV wide at half its height in the cold, and 0.45 eV at 300 K. The two states' parabolas cross 3.0 eV up, which is the classical barrier to capture without light. Any error in DD-RSH-CAM's gap passes into these energies.", "This defect has settled charges or levels only in r²SCAN, so no other functional confirms them."]}, "run_times": {"this_property": ["Our DFT code, r²SCAN DFPT permittivity and Born charges with their ground state (16 atoms, 72 k-points, further k-points of its own for the field's response): 39 s on 16 vCPUs (Intel Xeon).", "Our DFT code, RPA@r²SCAN dielectric matrix at one q-point with its ground state (16 atoms, 4 k-points, 886 empty bands, 150 eV screening cutoff): 13 s on 16 vCPUs (AMD EPYC).", "Our DFT code, DD-RSH-CAM single point (16 atoms, 48 k-points): 74 s on 16 vCPUs (Intel Xeon).", "Our DFT code, DD-RSH-CAM's screened stand-in single point with band energies (16 atoms, 48 k-points, bands at 4 k-points): 93 s on 16 vCPUs (AMD EPYC).", "Our DFT code, r²SCAN single point (16 atoms, 48 k-points): 5 s on 4 vCPUs (AMD EPYC).", "Our DFT code, HSE06 single point with band energies (16 atoms, 48 k-points, bands at 4 k-points): 72 s on 16 vCPUs (Intel Xeon).", "Our DFT code, r²SCAN single point with band energies (16 atoms, 96 k-points, bands at 4 k-points): 7 s on 4 vCPUs (AMD EPYC).", "Our DFT code, r²SCAN DFPT Γ-point phonons, permittivity and Born charges with their ground state (16 atoms, 72 k-points, further k-points of its own for the field's response): 84 s on 16 vCPUs (Intel Xeon).", "pydefect, finite-size charge corrections, 23 runs: 2 to 4 s each on 4 vCPUs (AMD EPYC), summing to 69 s.", "Its runs, timed or not, include those on the perfect crystal, and the semilocal search for the defect's structures."]}}